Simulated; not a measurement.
{"formula": "NiMn5O12", "space_group": "C2/m", "property": "electronic permittivity and Born charges", "method": {"name": "HSE06 perturbation theory, with the ions held, on the structure from r²SCAN+U+rVV10 (U = 2.4 eV on Ni and 1.7 eV on Mn), in its magnetic order", "program": "dft", "known_error": "In our tests of HSE06 on 15 magnetic insulators, beside four in which it gave no value or didn't finish, the electronic permittivity was typically 6% from the measured one, and no crystal's mean error was much over 10%, except in two compounds of Eu, whose values were 20 and 51% too high, but no tested crystal was made of layers or chains."}, "notes": ["The indices and the reflectance, at normal incidence, hold well below the gap and above the vibrations, and the polarisability is by Clausius and Mossotti's relation. A single permittivity is a mean over directions, and the single index and the reflectance follow from the mean electronic permittivity. The principal indices are listed lowest first, and the birefringence is their spread.", "Tensors have x along a and y in the plane of a and b, and a Born tensor is that of the atom at its site's listed position, with a row for each direction of the field. An element's sites are numbered in the structure's order.", "The structure's stability wasn't tested in HSE06.", "The remaining notes are on the crystal's structure and ground state.", "In our tests on oxides, the gap in r²SCAN with a U missed measured ones by 0.5 eV on average, and was about as often too wide as too narrow.", "r²SCAN+U+rVV10 can choose the wrong magnetic order, or give one to a crystal that really has none."], "values": {"electronic_permittivity": 6.84, "refractive_index": 2.62, "principal_refractive_indices": [1.751, 2.954, 2.954], "birefringence": 1.203, "reflectance_below_the_gap": 0.2, "electronic_polarisability_Å3_per_formula_unit": 29.3, "electronic_permittivity_tensor": [[8.73, 0, 0], [0, 8.73, 0], [0, 0, 3.07]], "born_charges_e": [{"site": "Ni", "mean": 3.15, "tensor": [[4.39, 0, 0], [0, 4.39, 0], [0, 0, 0.66]]}, {"site": "Mn1", "mean": 4.42, "tensor": [[5.96, 0, -0.01], [0, 5.93, 0], [-0.02, 0, 1.35]]}, {"site": "Mn2", "mean": 4.65, "tensor": [[6.33, 0, 0], [0, 6.33, 0], [0, 0, 1.28]]}, {"site": "Mn3", "mean": 4.42, "tensor": [[5.94, 0, 0], [0, 5.96, 0], [0.01, 0, 1.35]]}, {"site": "O1", "mean": -2.19, "tensor": [[-2.96, 0, 0], [0, -2.95, 0], [0, 0, -0.66]]}, {"site": "O2", "mean": -2.08, "tensor": [[-2.9, 0, -0.12], [0, -2.81, 0], [0.01, 0, -0.52]]}, {"site": "O3", "mean": -2.08, "tensor": [[-2.83, -0.04, 0.06], [-0.04, -2.88, 0.11], [-0.01, -0.01, -0.52]]}, {"site": "O4", "mean": -2.21, "tensor": [[-2.96, -0.02, 0], [0.01, -2.97, 0], [0, 0, -0.7]]}]}, "structure": {"cell": {"a": 4.934, "b": 8.546, "c": 8.959, "beta": 100.58}, "sites": [["Ni", "2a", 0, 0, 0], ["Mn", "2d", 0, 0.5, 0.5], ["Mn", "4g", 0, 0.3333, 0], ["Mn", "4h", 0, 0.1666, 0.5], ["O", "4i", 0.1307, 0, 0.3921], ["O", "4i", 0.2929, 0, 0.8932], ["O", "8j", 0.1999, 0.1643, 0.1068], ["O", "8j", 0.1306, 0.3333, 0.3918]], "relaxed_in": "r²SCAN+U+rVV10 (U = 2.4 eV on Ni and 1.7 eV on Mn)", "starting_structure": "a calculated one from the Alexandria database"}, "ground_state": {"method": "r²SCAN+U+rVV10", "program": "dft", "energy_above_hull_meV_per_atom": 110, "magnetic_order": "ferromagnetic"}, "notes_on_the_results": {"notes": ["Light that passes straight through the layers has indices of 2.954 and 2.954, which differ by 0.000."]}, "run_times": {"this_property": ["HSE06 single point (18 atoms, 24 k-points, spin-polarised): 35 s on 16 vCPUs (Intel Xeon).", "HSE06 DFPT permittivity and Born charges with their ground state (18 atoms, 24 k-points, further k-points of its own for the field's response, spin-polarised): 13 min on 16 vCPUs (Intel Xeon).", "Together these used 3.5 vCPU-hours."]}}